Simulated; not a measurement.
{"material": "amorphous SiO₂/largely crystalline HfO₂ with an oxide layer of 75% Ac and 25% Sr", "family": "dipole layers between amorphous silica and largely crystalline hafnia", "design": {"dopant": "Ac", "codopant": "Sr", "share": 25}, "added_cations_1e14_per_cm2": {"Ac": 5.44, "Sr": 1.81}, "method": "Learned potentials made this structure. NEP89 quenched the two films, and PET-MAD relaxed them, and then, with every mass set to 25 u, melted the middle of the stack at 5000 K, held it at 3200 K for 4.5 ps, cooled it to 1400 K in 9 ps and then to 100 K, and relaxed it. r²SCAN at 500 eV (PAW, Γ point, dipole correction) then relaxed it for up to 12 steps, towards 0.12 eV/Å. Atoms tagged 0 stayed where the potentials put them, and those tagged 2 moved as one body. The undoped stacks' and crystalline oxides' values were calculated beforehand in the DFT code, with the same PAW files. A threshold shift is the vacuum step of a blank, which is the same stack with a layer of HfO₂, less this stack's.", "check_against_measurements": "This method missed its check: for six elements, differences between mean shifts were 0.32 V off, where 0.25 was allowed and predicting no change gives 0.44. That supports a large change's direction, and not its size. The other quantities are unchecked. No measured shift was compared for Ac. Measured with Sr alone, in other stacks: the most negative of five caps of unknown dose (Kirsch et al., Applied Physics Letters, 2008), whose shifts were 0.25 to 0.6 V in size (Sivasubramani et al., VLSI Symposium 2007).", "limits": "There is no silicon channel, gate metal or fixed charge, and the layer was put at the interface by hand. The potentials have no explicit long-range electrostatics. PET-MAD's energies favour large dipoles more than r²SCAN's do, so it probably exaggerates differences between layers. The slab's free faces can set its gap. The melt's height is fixed by an assumed volume for each oxide, which the added thickness mostly repeats.", "note": "This is one small glass. Its step scatters from glass to glass by 0.6 to 1.2 V, depending on the layer, so only the mean of many is a prediction. A state's shares are as the DFT code divides it among the atoms, and another division would give other shares.", "zero_of_the_shifts": "The blank only adds HfO₂ to HfO₂, which should shift nothing, yet its vacuum step lies 0.26 ± 0.05 V from that of the stack with no layer, for an unknown cause. So the zero of these shifts is unsure by about that much, and those from the blank were mostly more negative than the measured ones.", "threshold_shift_of_all_cells_V": {"mean": -0.721, "standard_error": 0.079, "cells": 128, "mean_from_the_stack_with_no_layer": -0.456}, "r2SCAN": {"vacuum_step_hafnia_less_silica_eV": -0.249, "slab_gap_eV": 3.901, "highest_filled_state_shares": {"Si": 0.0, "O": 0.94, "Hf": 0.06, "Ac": 0.0, "Sr": 0.0}, "lowest_empty_state_shares": {"Si": 0.26, "O": 0.68, "Hf": 0.01, "Ac": 0.04, "Sr": 0.01}, "threshold_shift_V": -1.772, "largest_force_left_eV_per_angstrom": 0.066, "dopants": {"Ac": {"effective_coordination_number": 5.86, "oxygen_bond_angstrom": 2.547, "share_of_its_oxygens_on_Si": 0.42, "share_of_its_oxygens_on_Hf": 0.54}, "Sr": {"effective_coordination_number": 4.87, "oxygen_bond_angstrom": 2.524, "share_of_its_oxygens_on_Si": 0.3, "share_of_its_oxygens_on_Hf": 0.6}}, "Si_O_Si_bridges": 43, "oxygens_on_one_Si": 9, "O_O_bonds": 0}, "structure_from_the_learned_potentials": {"cell_angstrom": [10.5, 10.5, 30.0], "elements": "Si O Si O Si O Si Si O O O Si O Si O O O Si O O O O Si O Si O O O O Si O O O O O O Si Si Si Si Si O O O O O Si O O O O O O O O O Si O O O Si Si O O O Si O Si O O Si Si O O Hf Hf O O Hf O Hf O O O O Hf Hf O Hf O Hf O O Hf O O O O O Hf O Hf O O O O Hf O O O O Hf O O Hf O O Hf Hf O O Hf O Hf Hf O Hf O O O Hf O O O Hf O O O O O O Hf Hf O O Ac O Ac Ac O O O Ac O O Sr Sr O O O O Ac Ac", "tags": "0101000011111101111111011001100100101110100001111000001000010100110100101212211221211221122211122111212111112212111122111222121212212212221212221111111111111111111", "positions_angstrom": [[3.743, 9.258, 7.434], [3.772, 5.006, 10.2], [0.996, 9.025, 6.592], [2.407, 2.83, 10.054], [5.669, 6.847, 7.6], [3.729, 0.395, 7.647], [1.188, 6.043, 6.273], [9.689, 3.949, 6.041], [7.864, 3.398, 16.128], [2.975, 7.079, 12.104], [7.315, 4.339, 13.56], [8.683, 0.914, 9.337], [1.713, 6.794, 9.939], [2.136, 4.568, 13.641], [6.398, 7.084, 9.025], [3.614, 4.837, 14.136], [4.706, 2.89, 11.44], [10.309, 6.755, 13.939], [0.17, 4.35, 10.023], [8.629, 9.854, 9.688], [9.248, 5.939, 12.974], [8.882, 1.505, 13.322], [3.985, 4.706, 6.394], [9.96, 10.217, 11.825], [1.18, 3.445, 10.875], [5.349, 4.508, 5.468], [6.988, 3.467, 7.302], [0.49, 2.344, 11.851], [6.778, 6.826, 13.781], [10.188, 5.199, 8.707], [9.614, 4.097, 7.669], [0.593, 7.914, 13.101], [8.946, 6.193, 8.992], [3.477, 3.138, 6.633], [1.653, 3.111, 14.096], [4.702, 2.614, 8.714], [7.579, 5.786, 12.838], [1.994, 8.454, 12.402], [4.015, 3.303, 10.071], [4.295, 1.884, 7.33], [9.712, 1.33, 11.917], [2.595, 9.152, 6.284], [4.532, 5.652, 7.644], [8.241, 4.316, 5.336], [0.747, 9.041, 8.203], [1.889, 4.684, 11.884], [2.708, 5.983, 10.927], [8.409, 7.811, 10.983], [2.736, 9.467, 13.378], [8.18, 1.117, 6.298], [0.695, 7.567, 5.926], [9.844, 1.242, 8.307], [0.072, 10.287, 6.104], [0.232, 5.026, 5.455], [1.64, 9.078, 10.902], [2.716, 5.594, 5.869], [6.854, 4.629, 6.151], [5.634, 1.477, 6.517], [7.288, 1.22, 8.709], [8.821, 1.81, 10.674], [9.772, 1.103, 6.656], [8.63, 9.378, 11.221], [5.046, 8.304, 7.097], [3.22, 8.6, 8.827], [7.244, 5.681, 11.201], [7.711, 6.685, 9.983], [6.85, 6.189, 6.66], [1.735, 8.4, 9.425], [0.929, 5.877, 7.884], [10.278, 2.436, 5.857], [7.733, 0.254, 13.654], [7.044, 1.832, 7.212], [10.067, 1.602, 16.296], [3.116, 3.049, 22.651], [8.372, 2.001, 17.428], [1.868, 6.541, 24.238], [5.971, 4.795, 24.661], [9.571, 4.849, 20.886], [3.23, 10.138, 20.565], [0.721, 4.792, 24.664], [1.868, 3.043, 24.238], [4.345, 1.369, 20.956], [8.366, 3.042, 22.652], [7.156, 1.122, 20.519], [2.108, 0.375, 18.496], [9.78, 8.291, 23.133], [7.118, 3.044, 24.238], [4.322, 8.32, 21.046], [3.075, 2.909, 20.562], [0.723, 8.292, 24.658], [4.53, 8.295, 23.133], [5.645, 10.045, 22.848], [4.073, 4.86, 20.801], [5.641, 4.529, 19.252], [4.399, 9.743, 18.903], [0.723, 1.294, 24.66], [8.365, 6.546, 22.651], [9.675, 1.314, 21.048], [3.695, 7.196, 18.464], [5.647, 8.161, 18.586], [3.164, 4.797, 24.61], [8.201, 6.397, 20.483], [0.394, 6.54, 22.848], [6.934, 3.048, 18.714], [7.334, 8.957, 19.235], [1.983, 8.605, 19.931], [8.415, 10.084, 20.484], [9.213, 8.18, 20.982], [0.396, 3.044, 22.847], [3.114, 10.043, 22.65], [3.666, 9.624, 16.296], [9.78, 4.791, 23.134], [1.516, 3.187, 19.245], [7.008, 4.572, 20.802], [0.538, 1.37, 19.432], [1.837, 1.209, 20.928], [8.415, 1.297, 24.609], [1.867, 10.042, 24.235], [2.534, 8.964, 17.85], [4.122, 3.183, 18.834], [0.45, 4.464, 16.933], [9.781, 1.294, 23.134], [5.972, 1.293, 24.663], [7.116, 6.544, 24.236], [8.084, 2.855, 20.564], [3.165, 8.294, 24.608], [2.976, 6.834, 20.399], [3.164, 1.295, 24.603], [0.968, 9.11, 16.657], [8.412, 4.795, 24.606], [4.53, 4.795, 23.134], [9.501, 2.859, 18.995], [8.416, 8.294, 24.61], [8.364, 10.045, 22.652], [0.01, 4.774, 18.876], [5.644, 3.044, 22.849], [3.115, 6.544, 22.651], [5.973, 8.296, 24.66], [7.278, 0.478, 17.09], [0.392, 10.042, 22.848], [1.522, 5.84, 19.515], [4.532, 1.294, 23.132], [7.118, 10.044, 24.239], [5.644, 6.546, 22.846], [6.396, 7.949, 16.75], [2.977, 4.22, 16.91], [9.554, 0.087, 18.809], [7.308, 5.789, 16.188], [8.971, 9.104, 16.891], [7.48, 9.974, 12.196], [6.307, 6.505, 19.498], [5.342, 5.01, 17.263], [9.845, 3.529, 14.871], [8.933, 6.075, 18.578], [6.29, 0.842, 14.026], [5.07, 1.198, 17.732], [5.414, 8.86, 14.623], [1.01, 5.613, 14.194], [3.677, 2.215, 15.865], [9.549, 6.997, 15.318], [8.306, 9.718, 14.686], [5.304, 3.006, 13.699], [1.969, 0.467, 15.279]]}, "structure_after_r2SCAN": {"cell_angstrom": [10.5, 10.5, 30.0], "elements": "Si O Si O Si O Si Si O O O Si O Si O O O Si O O O O Si O Si O O O O Si O O O O O O Si Si Si Si Si O O O O O Si O O O O O O O O O Si O O O Si Si O O O Si O Si O O Si Si O O Hf Hf O O Hf O Hf O O O O Hf Hf O Hf O Hf O O Hf O O O O O Hf O Hf O O O O Hf O O O O Hf O O Hf O O Hf Hf O O Hf O Hf Hf O Hf O O O Hf O O O Hf O O O O O O Hf Hf O O Ac O Ac Ac O O O Ac O O Sr Sr O O O O Ac Ac", "tags": "0101000011111101111111011001100100101110100001111000001000010100110100101212211221211221122211122111212111112212111122111222121212212212221212221111111111111111111", "positions_angstrom": [[3.743, 9.258, 7.434], [3.806, 4.985, 10.136], [0.996, 9.025, 6.592], [2.402, 2.815, 9.993], [5.669, 6.847, 7.6], [3.729, 0.395, 7.647], [1.188, 6.043, 6.273], [9.689, 3.949, 6.041], [7.934, 3.146, 15.907], [3.072, 7.071, 12.002], [7.543, 4.308, 13.491], [8.679, 0.898, 9.334], [1.721, 6.785, 9.907], [2.285, 4.531, 13.542], [6.398, 7.084, 9.025], [3.76, 4.837, 14.006], [4.686, 2.834, 11.428], [10.436, 6.678, 13.775], [0.176, 4.342, 9.998], [8.612, 9.833, 9.634], [9.409, 5.921, 12.729], [8.886, 1.466, 13.261], [3.985, 4.706, 6.394], [9.98, 10.208, 11.72], [1.195, 3.436, 10.836], [5.349, 4.508, 5.468], [6.988, 3.467, 7.302], [0.481, 2.344, 11.803], [6.919, 6.788, 13.632], [10.188, 5.199, 8.707], [9.614, 4.097, 7.669], [0.698, 7.901, 13.02], [8.946, 6.193, 8.992], [3.477, 3.138, 6.633], [1.794, 3.074, 13.961], [4.702, 2.614, 8.714], [7.732, 5.734, 12.736], [2.098, 8.435, 12.343], [4.015, 3.279, 10.079], [4.295, 1.884, 7.33], [9.717, 1.31, 11.874], [2.595, 9.152, 6.284], [4.532, 5.652, 7.644], [8.241, 4.316, 5.336], [0.747, 9.041, 8.203], [1.94, 4.673, 11.792], [2.75, 5.964, 10.866], [8.402, 7.802, 10.945], [2.894, 9.438, 13.263], [8.18, 1.117, 6.298], [0.695, 7.567, 5.926], [9.844, 1.242, 8.307], [0.072, 10.287, 6.104], [0.232, 5.026, 5.455], [1.675, 9.092, 10.873], [2.716, 5.594, 5.869], [6.854, 4.629, 6.151], [5.634, 1.477, 6.517], [7.288, 1.22, 8.709], [8.814, 1.811, 10.647], [9.772, 1.103, 6.656], [8.631, 9.364, 11.177], [5.046, 8.304, 7.097], [3.22, 8.6, 8.827], [7.292, 5.607, 11.126], [7.714, 6.668, 9.973], [6.85, 6.189, 6.66], [1.738, 8.394, 9.426], [0.929, 5.877, 7.884], [10.278, 2.436, 5.857], [7.836, 0.149, 13.642], [7.044, 1.832, 7.212], [10.27, 1.497, 16.079], [3.455, 2.932, 22.369], [8.575, 1.814, 17.203], [2.206, 6.424, 23.955], [6.31, 4.678, 24.379], [9.857, 4.762, 20.612], [3.65, 9.999, 20.325], [1.06, 4.674, 24.381], [2.207, 2.926, 23.955], [4.668, 1.255, 20.74], [8.704, 2.925, 22.369], [7.51, 0.991, 20.312], [2.189, 0.36, 17.798], [10.118, 8.174, 22.851], [7.456, 2.926, 23.956], [4.704, 8.17, 20.728], [3.342, 2.758, 20.278], [1.062, 8.174, 24.375], [4.869, 8.178, 22.851], [5.984, 9.928, 22.565], [4.336, 4.735, 20.512], [5.894, 4.341, 19.019], [4.667, 9.724, 18.608], [1.062, 1.176, 24.378], [8.704, 6.429, 22.368], [10.045, 1.207, 20.76], [3.984, 7.113, 18.211], [5.889, 8.08, 18.407], [3.503, 4.68, 24.327], [8.434, 6.376, 20.176], [0.732, 6.422, 22.565], [7.192, 2.89, 18.503], [7.632, 8.611, 19.242], [2.315, 8.567, 19.666], [8.761, 9.953, 20.24], [9.634, 8.07, 20.754], [0.734, 2.926, 22.565], [3.453, 9.925, 22.367], [3.894, 9.527, 16.047], [10.119, 4.674, 22.852], [1.753, 3.126, 19.03], [7.305, 4.485, 20.543], [0.81, 1.261, 19.025], [2.202, 0.986, 20.425], [8.754, 1.18, 24.327], [2.205, 9.924, 23.952], [2.752, 8.863, 17.54], [4.376, 2.955, 18.59], [0.618, 4.369, 16.719], [10.119, 1.177, 22.851], [6.311, 1.176, 24.38], [7.455, 6.427, 23.954], [8.39, 2.752, 20.302], [3.504, 8.176, 24.326], [3.238, 6.734, 20.093], [3.503, 1.178, 24.32], [1.202, 8.764, 16.384], [8.75, 4.677, 24.324], [4.869, 4.678, 22.852], [9.755, 2.748, 18.702], [8.754, 8.177, 24.327], [8.703, 9.928, 22.37], [0.242, 4.693, 18.651], [5.983, 2.927, 22.566], [3.454, 6.427, 22.368], [6.312, 8.179, 24.378], [7.53, 0.235, 16.978], [0.73, 9.925, 22.565], [1.827, 5.765, 19.145], [4.871, 1.176, 22.849], [7.457, 9.927, 23.956], [5.983, 6.428, 22.564], [6.576, 7.885, 16.578], [3.147, 4.164, 16.742], [9.813, -0.064, 18.54], [7.426, 5.673, 16.056], [9.219, 8.857, 16.702], [7.486, 9.966, 12.143], [6.584, 6.294, 19.066], [5.487, 4.798, 17.048], [9.948, 3.516, 14.691], [9.224, 6.055, 18.33], [6.397, 0.656, 14.125], [5.299, 1.062, 17.239], [5.448, 8.701, 14.378], [1.162, 5.589, 14.05], [3.933, 2.191, 15.554], [9.634, 6.788, 15.144], [8.606, 9.583, 14.494], [5.482, 2.899, 13.699], [2.087, 0.488, 15.167]]}, "run_times": ["melt and quench of 2 cells with the learned potential PET-MAD, 64 runs (163 atoms): 2,123 to 6,211 s each on 4 vCPUs (AMD EPYC, Intel Xeon).", "r²SCAN relaxation, 128 runs (163 atoms): 343 to 2,501 s each on 16 vCPUs (AMD EPYC, Intel Xeon).", "HSE06 single point, 4 runs (163 atoms): 776 to 2,224 s each on 16 vCPUs (AMD EPYC, Intel Xeon)."]}